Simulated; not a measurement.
{"formula": "MnCo5Al6", "space_group": "Cmmm", "property": "relaxed structure and formation energy", "method": {"name": "r²SCAN", "program": "dft", "known_error": "On magnetic metals in our tests, it missed measured formation enthalpies by 0.08 eV per atom and volumes by 2% on average. Its competing phases and elements may have used one too. Put on one zero, their energies agreed within 0.13 meV per atom in nine of ten, but about one magnetic run in fifty ended in another state."}, "notes": ["A learned potential took the relaxation's first steps, and DFT finished it. No distortion of lower symmetry was looked for, except any that an order of spins or orbitals brings, so the crystal may be unstable against one.", "The hull is built from a list of measured and predicted phases of these elements, in the same method. Most of those were relaxed by a learned potential and then loosely by DFT, which in a few left the potential's cell as it was.", "In our tests the cohesive energies of 22 transition metals missed by 0.4 eV per atom on average, and a compound carries its elements' errors in proportion.", "The states at the Fermi level are averaged over about 0.1 eV.", "A label such as Co1 counts that element's sites, in the structure's order.", "The formation energy is relative to antiferromagnetic δ-Mn (lower in r²SCAN than its usual form), ferromagnetic fcc Co (lower in r²SCAN than its usual form) and fcc Al.", "Our list of phases has no other structure of this formula, so none was compared.", "r²SCAN puts the magnetic metals Cr, Fe and Co too low in energy beside many of their compounds, so one that has been made can seem unstable, most of all where that element is among its competing phases. In our tests, the formation energies of CoSb, Co₂P, Zr₂Co, HfCo₂, FeGe, FeSi and Cr₃Si lay about 0.1 to 0.2 eV per atom above measured ones, but those of Pt's alloys with Cr or Fe (CrPt₃, FePt, FePt₃ and Fe₃Pt) lay about as far below.", "r²SCAN can give a metal moments that are too large, or that the real one lacks, and can choose the wrong order."], "values": {"formation_energy_eV_per_atom": -0.47, "energy_above_hull_meV_per_atom": 32, "cohesive_energy_eV_per_atom": 4.5, "band_gap_eV": 0.0, "states_at_fermi_level_per_eV_per_atom": 0.24, "unenhanced_sommerfeld_coefficient_mJ_per_K2_per_mol_of_atoms": 0.57, "density_g_per_cm3": 6.01, "volume_Å3_per_atom": 11.77, "magnetic_order": "ferrimagnetic", "kind_of_order_is_decided_in_this_method": true, "net_moment_μB_per_formula_unit": 1.64, "dimensions_of_bonding": 3, "is_polar": false, "nearest_neighbours_Å": {"Co–Al": 2.42, "Mn–Al": 2.54}, "neighbours": {"Mn": "8 Al (4 at 2.54 and 4 at 2.55 Å) and 6 Co (4 at 2.81 and 2 at 2.92 Å)", "Co1": "8 Al (4 at 2.43 and 4 at 2.51 Å), 4 Co at 2.83 Å and 2 Mn at 2.92 Å", "Co2": "8 Al at 2.50 Å, 2 Mn at 2.81 Å and 4 Co (2 at 2.91 and 2 at 2.92 Å)", "Co3": "8 Al (4 at 2.42 and 4 at 2.46 Å) and 6 Co (2 at 2.83, 2 at 2.85 and 2 at 2.92 Å)", "Al1": "6 Co (2 at 2.42, 2 at 2.43 and 2 at 2.50 Å), 2 Mn at 2.54 Å and 5 Al (1 at 2.74 and 4 at 2.88 Å)", "Al2": "7 Co at 2.42 to 2.51 Å, 1 Mn at 2.55 Å and 5 Al (2 at 2.76, 1 at 2.85 and 2 at 2.88 Å)"}, "lowest_mixture_of_other_formulas": [{"formula": "CoAl", "space_group": "Pm-3m", "share_of_atoms": 0.833, "formation_energy_eV_per_atom": -0.537, "structure_is_from": "the Materials Project"}, {"formula": "MnAl", "space_group": "P4/mmm", "share_of_atoms": 0.167, "formation_energy_eV_per_atom": -0.324, "structure_is_from": "the Materials Project"}], "energy_above_that_mixture_meV_per_atom": 32}, "structure": {"cell": {"a": 4.011, "b": 12.053, "c": 5.843}, "sites": [["Mn", "2a", 0, 0, 0], ["Co", "2d", 0, 0, 0.5], ["Co", "4i", 0, 0.3372, 0], ["Co", "4j", 0, 0.334, 0.5], ["Al", "4l", 0, 0.5, 0.2656], ["Al", "8n", 0, 0.1712, 0.2563]], "relaxed_in": "r²SCAN", "before_relaxation": {"source": "a calculated one from the Alexandria database", "space_group": "Cmmm", "cell": {"a": 4.028, "b": 12.113, "c": 5.806}, "sites": [["Mn", "2a", 0, 0, 0], ["Co", "2d", 0, 0, 0.5], ["Co", "4i", 0, 0.3345, 0], ["Co", "4j", 0, 0.3322, 0.5], ["Al", "4l", 0, 0.5, 0.257], ["Al", "8n", 0, 0.1681, 0.2519]]}}, "notes_on_the_results": {"notes": ["The relaxed crystal is itself among the listed phases, one from Alexandria."]}, "run_times": {"relaxation_and_ground_state": ["The learned potential PET-OMat, first guess at the structure, which DFT may not use (12 atoms): 7 s on 4 vCPUs (Intel Xeon).", "r²SCAN single point, 25 runs (spin-polarised): from 13 s (12 atoms, 216 k-points, light settings) to 2.2 min (24 atoms, 288 k-points) on 4 vCPUs, summing to 15 min.", "r²SCAN single point (24 atoms, 150 k-points, spin-polarised, light settings): 4 s on one H100 GPU.", "r²SCAN single point, 2 runs (spin-polarised): 11 s (12 atoms, 576 k-points) and 60 s (24 atoms, 150 k-points, light settings) on 16 vCPUs (AMD EPYC).", "r²SCAN relaxation (12 atoms, 270 k-points, spin-polarised, 5 steps): 4 s on one H100 GPU.", "r²SCAN relaxation, 2 runs (spin-polarised): 66 s (12 atoms, 270 k-points, 6 steps) and 2.1 min (24 atoms, 140 k-points, 5 steps) on 4 vCPUs (Intel Xeon Platinum 8488C).", "r²SCAN relaxation (24 atoms, 150 k-points, spin-polarised, 6 steps): 86 s on 16 vCPUs (AMD EPYC).", "r²SCAN single point, 15 runs (spin-polarised, light settings): from 45 s to 9.6 min (both of those: 12 atoms, 216 k-points) on 4 vCPUs, summing to 54 min.", "r²SCAN single point, 2 runs (24 atoms, 120 k-points, spin-polarised, light settings): 16 s to 4.0 min each on 16 vCPUs (AMD EPYC).", "r²SCAN single point, 8 runs (24 atoms, spin-polarised, light settings): from 43 s (135 k-points) to 1.8 min (120 k-points) on one H100 GPU, summing to 9.7 min.", "r²SCAN single point, with its SCF unconverged, 4 runs (24 atoms, spin-polarised, light settings): from 2.4 min to 8.4 min (both of those: 120 k-points) on 4 vCPUs, summing to 21 min.", "r²SCAN single point with band energies (12 atoms, 576 k-points, bands at 261 k-points, spin-polarised): 86 s on 4 vCPUs (Intel Xeon 6975P-C).", "Together these used 8.1 vCPU-hours and 9.8 min of an H100."]}}